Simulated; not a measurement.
{"formula": "La2MgMnC", "space_group": "P4/mmm", "property": "altermagnetism and spin splitting", "method": {"name": "r²SCAN", "program": "dft", "known_error": "Its classing of a given order agreed with a second analysis for all 137 antiferromagnets in our tests, so it is as sure as the calculated order and structure."}, "notes": ["The remaining notes are on the crystal's structure and ground state.", "r²SCAN can give a metal moments that are too large, or that the real one lacks, and can choose the wrong order."], "structure": {"cell": {"a": 5.516, "c": 3.894}, "sites": [["La", "2e", 0, 0.5, 0.5], ["Mg", "1a", 0, 0, 0], ["Mn", "1c", 0.5, 0.5, 0], ["C", "1d", 0.5, 0.5, 0.5]], "relaxed_in": "r²SCAN", "starting_structure": "a calculated one from the Alexandria database"}, "values": {"is_altermagnet": false, "largest_spin_moment_within_a_sphere_μB": 2.92}, "ground_state": {"method": "r²SCAN", "program": "dft", "energy_above_hull_meV_per_atom": 45, "magnetic_order": "antiferromagnetic"}, "notes_on_the_results": {"notes": ["In the calculated order, spins are parallel out to 3.89 Å, and opposed in all of the Mn–Mn pairs at 5.52 Å and in all at 6.75 Å. The real crystal's pattern can be another.", "It isn't an altermagnet, since a translation takes one spin's atoms to the other's, which makes the two spins' bands the same at every k-point. None of the orders that were searched is one."]}}